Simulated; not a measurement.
{"formula": "Mg2Ag6Al", "space_group": "P4_2/mnm", "property": "optical response and colour of a metal", "method": {"name": "r²SCAN", "program": "dft", "known_error": "In our tests on 21 metals, its reflectance near 633 nm missed the measured one by 4 percentage points in the median, but by 19 to 28 in copper, TiN and AuAl₂, and in an earlier test by 38 in VN."}, "notes": ["The spectrum is that of independent particles, without local fields or spin–orbit coupling. The free electrons' damping isn't calculated, but taken as 0.1 eV. The transitions between bands are smeared by 0.1 eV, and their lifetimes, which would smooth peaks and dips, are left out.", "A reflectance is a flat surface's at normal incidence, and the colour is that of its mirror reflection in daylight. They and ε are means over polarisations. The film is free-standing and has that mean ε, and the sunlight is AM1.5G. The sphere is far smaller than the wavelength, and a value for a range is a mean over photon energy.", "r²SCAN puts the filled d bands of Ag too high, so any transitions from them begin too low, in a true metal by some tenths of an eV.", "The lowest plasmon is taken as the first energy at which ε₁ rises through zero with an ε₂ under 2, or under 5 if that zero is sharp. The strongest peak of energy loss can lie far higher."], "structure": {"cell": {"a": 8.412, "c": 4.353}, "sites": [["Mg", "4f", 0.3024, 0.3024, 0], ["Ag", "4g", 0.3678, 0.6322, 0], ["Ag", "8i", 0.0275, 0.6688, 0], ["Al", "2a", 0, 0, 0]], "relaxed_in": "r²SCAN", "starting_structure": "a calculated one from the Alexandria database"}, "values": {"unscreened_plasma_energy_of_free_electrons_eV": 6.19, "least_unscreened_plasma_energy_over_polarisations_eV": 5.78, "polarisation_of_plasmon_and_onset": "along c", "lowest_plasmon_eV": 7.94, "interband_onset_eV": null, "reflectance_percent": {"450 nm": 68, "550 nm": 71, "633 nm": 78, "650 nm": 79}, "permittivity_at_633_nm": {"ε1": -17, "ε2": 11}, "interband_ε2": {"0.5 eV": 93, "0.75 eV": 60, "1 eV": 53, "1.25 eV": 26, "1.5 eV": 15, "2 eV": 10, "3 eV": 7.2, "5 eV": 3.0}, "plasmonic_quality_−ε1/ε2_at_633_nm": 1.5, "colour_CIELAB": {"L*": 88, "a*": 3, "b*": 4, "C*": 5}, "sunlight_absorbed_by_an_opaque_piece_percent": 21, "daylight_through_a_10_nm_film_percent": 32, "width_of_hyperbolic_range_eV": 0.0, "absorption_of_a_small_sphere_in_water_um2_per_um3": {"400 to 700 nm": 19, "700 to 1350 nm": 2.1}, "mean_interband_ε2_from_800_to_2500_nm": 46}, "ground_state": {"method": "r²SCAN", "program": "dft", "energy_above_hull_meV_per_atom": 2, "magnetic_order": "none"}, "notes_on_the_results": {"notes": ["The free electrons' plasma energy is 6.19 eV (5.8 across c and 6.9 along c). The plasmon is given for light polarised along c, where the crystal conducts best. With the transitions between bands, the lowest plasmon lies at 7.94 eV, where that polarisation's ε₁ rises through zero and ε₂, with the free electrons' part, is 1.9. By axis, the lowest plasmons are: 7.77 eV across c and 7.94 eV along c.", "For light polarised along c, the ε₂ of the transitions between bands is already over 1 at 0.3 eV, the lowest energy that is looked at, so no onset is given. A clear window, in which it stays under 1 just above the plasmon, is looked for only where the plasmon lies under 5 eV.", "Between 0.5 and 5 eV, a small sphere of it in water absorbs with its most prominent peak at 4.96 eV, where its cross-section for each volume is 140 μm² per μm³ and ε is −2.1 + 3.0i. The sphere's plasmon needs ε₁ near −3.5 and a small ε₂.", "From 7.78 eV to 7.94 eV, ε₁ is negative for one polarisation and positive for another. But to count as hyperbolic it has to be larger in size than ε₂ in both, and no such range is 0.05 eV wide. Within that stretch it comes nearest at 7.83 eV, where ε is 0.05 + 1.7i across c and −0.05 + 1.9i along c."]}, "run_times": {"this_property": ["r²SCAN single point with independent-particle optics (18 atoms, 192 k-points, 96-point k-mesh for the optics, 231 bands, k·p interpolation between the k-points): 3.9 min on 4 vCPUs (AMD EPYC)."]}}